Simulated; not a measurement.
{"material": "amorphous La₂O₃", "defect": "Se in place of O", "method": "These results are calculated by density functional theory, in the hybrid HSE06 unless a key names another functional. The film is modelled by 6 periodic cells, with no surface, which were chosen from 9 for a low energy and a wide gap. First the learned potential PET-MAD-S 1.6 quenched them from the melt at about 400 K/ps, with springs to keep hot anions from pairing. r²SCAN then aged each by keeping whichever of over 100 local disturbances lowered it, and r²SCAN+rVV10 relaxed it to zero stress. Plain r²SCAN then relaxed its atoms once more. Each site is a random O atom of a cell. The film only relaxes about the defect, and isn't melted or annealed with it, so an impurity that was there during growth may be bonded otherwise. Our plane-wave PAW DFT code relaxed each charge at fixed volume and spin, first in r²SCAN (500 eV) from distorted starts and from the neighbouring charges' structures, and then in HSE06 (450 eV) from the best of those, at Γ. Spin–orbit coupling and zero-point motion are left out. Charged cells have Kumagai and Oba's correction, and vertical levels that of Gake et al., both in our own code, with the film's dielectric constants from perturbation theory in r²SCAN, at Γ in one to three of its cells.", "known_error": "In our tests, mostly on vacancies, H and main-group guests in oxides and nitrides, a site's thermodynamic level in HSE06 moved by 0.05 eV in VASP at the same structures (root mean square), by 0.2 in a cell four times as large, and by 0.2 with 60% more starts, which moved a mean of six sites by 0.1. Most hardly moved, and a few by 1 eV or more. Those starts moved HSE06's vertical levels by 0.4 eV, and formation energies in both HSE06 and r²SCAN by 0.2, apart from two sites in Si₃N₄. Where we compared them, HSE06's gaps of such cells lay from about 1.5 eV under measured ones (SiO₂ and AlN) to about 1 over (Nb₂O₅), so whether a level near an edge is in a real film's gap isn't settled.", "check_against_measurements": "In HSE06, eleven vertical levels in amorphous oxides were 0.9 eV from measured absorption, photoemission and detrapping energies (root mean square), which misses our bar of 0.6, though an absorption also has the attraction that these leave out. The error in a change was 1.2 eV, against 2.1 for predicting none. HSE06's thermodynamic levels in two silicate glasses failed against redox potentials in melts: under 80% of pairs were in order, and changes were worse than predicting none. A melt compensates each charge and these cells don't, and the errors follow the defect's charge, by about 1 eV for each unit.", "definitions": "A level is the Fermi level at which two relaxed charges are equal in energy, whatever barrier lies between them. A vertical level keeps the atoms of its first charge, and has no attraction between electron and hole. Each method's edges are its own highest filled and lowest empty levels of the same cell with nothing added. They can be tail states, and they and the film's own traps can lie on the miscoordinated atoms that a fast quench leaves. U is the level at which a charge gains an electron less that at which it loses one. It is given only at sites where every carrier is on or beside the defect, so its mean needn't be the difference of the mean levels. A carrier counts as spread if under about half of it lies in a sphere of 15 atoms' volume. So small a cell can't hold a shallow, hydrogen-like state. A state with no unpaired electron is spin-restricted. Each method has its own state of each charge, which is the lowest that it found, except that one with a spread carrier has to be 0.7 eV lower to count, and one with a carrier trapped elsewhere 0.5 eV. Charges that weren't tried can be lower, as the film itself can trap further carriers. A bond is any contact within 0.45 Å of the covalent radii's sum that no third atom bridges at over 80°. Formation energies have the Fermi level at the method's own valence edge, and exchange atoms with trigonal Se and O₂ molecules. They leave out what the glass itself gained, where undoing the defect shows a gain. An atom's spin or share is that in its Voronoi cell.", "charges_tried": ["+2", "+1", "0", "−1"], "site": "6 of 6", "place_angstrom": [9.73, 9.42, 0.28], "bonds_of_the_O_that_was_there_in_r2scan": "La at 2.37, La at 2.38, La at 2.47, La at 2.58 Å", "the_host_cells_atoms_by_number_of_bonds_in_r2scan": {"La": {"5": 3, "6": 23, "7": 14, "8": 2}, "O": {"3": 3, "4": 44, "5": 16}}, "structure_before_relaxing_made_from_the_r2scan_host": {"lattice_angstrom": [[11.763, 0.133, 0.508], [0.148, 12.619, -0.641], [0.507, -0.644, 12.442]], "positions_angstrom": {"La1": [4.9, 6.65, 0.11], "La2": [3.25, 6.05, 3.95], "La3": [11.26, 0.66, 9.32], "La4": [10.27, 8.8, 2.62], "La5": [2.39, 3.33, 6.77], "La6": [8.41, 4.09, 10.87], "La7": [2.24, -0.14, 11.68], "La8": [8.56, 5.63, 2.0], "La9": [11.44, 1.19, 5.77], "La10": [11.15, 10.33, 11.17], "La11": [7.39, 9.09, 0.15], "La12": [10.57, 4.49, 8.13], "La13": [5.77, 4.69, 7.75], "La14": [5.37, 11.52, 13.13], "La15": [9.02, 0.75, 11.76], "La16": [5.88, 3.0, 1.33], "La17": [10.83, 2.67, 1.48], "La18": [8.22, 11.24, 5.18], "La19": [4.63, 0.29, 8.05], "La20": [3.09, 0.0, 4.68], "La21": [10.42, 10.08, 7.62], "La22": [5.29, 2.91, 4.64], "La23": [7.67, 7.21, 9.2], "La24": [2.41, 2.78, 2.23], "La25": [2.46, 9.59, 0.31], "La26": [1.73, 9.49, 4.25], "La27": [8.2, 12.56, 1.99], "La28": [4.46, 2.84, 10.71], "La29": [0.79, 7.15, 7.1], "La30": [11.17, 6.83, 11.3], "La31": [8.42, 7.64, 5.76], "La32": [1.03, 3.37, 10.28], "La33": [7.15, 10.84, 9.11], "La34": [8.69, 2.94, 4.54], "La35": [11.38, 5.59, 4.7], "La36": [5.13, 8.79, 6.54], "La37": [3.19, 6.36, 9.71], "La38": [1.31, 6.09, 0.81], "La39": [11.7, 11.97, 2.15], "La40": [7.97, 1.79, 7.76], "La41": [2.54, 10.24, 7.99], "La42": [5.28, 9.07, 2.79], "O43": [1.47, 4.91, 2.9], "O44": [10.33, 1.34, 3.71], "O45": [7.55, 0.8, 4.77], "O46": [3.27, 7.17, 1.8], "O47": [4.41, 1.22, 3.04], "O48": [1.11, 7.24, 4.57], "O49": [9.79, 9.48, 5.41], "O50": [0.74, 4.85, 6.16], "O51": [6.69, 0.79, 0.65], "O52": [1.86, 7.25, 11.5], "O53": [3.02, 7.94, 7.86], "O54": [6.02, 2.31, 9.01], "O55": [9.95, 2.95, 6.5], "O56": [3.56, 10.74, 2.41], "O57": [0.97, 1.09, 1.41], "O58": [6.95, 3.37, 6.25], "O59": [11.13, 8.57, 9.47], "O60": [6.77, 7.31, 1.73], "O61": [8.06, 9.31, 7.71], "O62": [3.36, 11.28, 6.01], "O63": [6.32, 3.8, 12.03], "O64": [1.75, 2.03, 4.67], "O65": [10.68, 6.77, 1.2], "O66": [4.11, 1.57, 6.24], "O67": [8.5, 3.43, 0.53], "O68": [10.13, 4.22, 3.13], "O69": [8.18, 4.81, 8.68], "O70": [12.67, 11.51, 9.62], "O71": [6.72, 9.39, 4.86], "O72": [3.74, 2.07, 0.28], "O73": [3.93, 10.87, 11.56], "O74": [0.88, 9.51, 6.49], "O75": [3.46, 4.86, 11.63], "O76": [0.66, 9.4, 2.09], "O77": [10.22, 12.44, 6.68], "O78": [3.91, 8.33, 4.59], "O79": [7.13, 3.88, 3.13], "O80": [4.99, 10.53, 8.24], "O81": [4.28, 4.15, 2.76], "O82": [9.38, 6.87, 3.82], "O83": [7.45, 9.13, 10.51], "O84": [1.0, 11.84, 3.81], "O85": [10.2, 6.61, 6.96], "O86": [9.74, 0.25, 0.97], "O87": [6.65, 10.83, 1.75], "O88": [8.63, 6.46, 11.32], "O89": [9.62, 11.54, 9.63], "O90": [4.85, 8.98, 0.29], "O91": [0.86, 3.81, 0.19], "O92": [3.5, 4.12, 8.79], "O93": [6.42, 6.92, 7.04], "O94": [0.72, 11.12, -0.45], "O95": [9.54, 11.03, 2.99], "O96": [9.22, 2.01, 9.71], "O97": [11.63, 1.48, 11.48], "O98": [3.16, 1.04, 9.76], "O99": [0.98, 5.73, 9.03], "O100": [10.74, 4.51, 10.67], "O101": [6.94, -0.33, 7.74], "O102": [5.66, 6.17, 9.94], "O103": [4.16, 4.63, 5.79], "O104": [12.28, 2.61, 8.56], "Se105": [9.73, 9.42, 0.28]}}, "gap_in_hse06_ev": 4.62, "gap_in_r2scan_ev": 3.64, "levels": [{"charges": "+2/+1", "above_valence_edge_in_hse06_ev": 2.31, "below_conduction_edge_in_hse06_ev": 2.31, "above_valence_edge_in_r2scan_ev": 1.42}, {"charges": "+1/0", "above_valence_edge_in_hse06_ev": 1.19, "below_conduction_edge_in_hse06_ev": 3.44, "above_valence_edge_in_r2scan_ev": 0.45}, {"charges": "0/−1", "above_valence_edge_in_hse06_ev": 4.13, "below_conduction_edge_in_hse06_ev": 0.49, "above_valence_edge_in_r2scan_ev": 3.37, "notes_on_hse06": ["Here a carrier lies mainly on the film's atoms beyond the defect's first neighbours at charge −1, in a trap that the film has anyway or that the defect made."]}, {"charges": "+2/0", "above_valence_edge_in_hse06_ev": 1.75, "below_conduction_edge_in_hse06_ev": 2.88, "above_valence_edge_in_r2scan_ev": 0.94}], "vertical_levels": [{"from_charge": "+2", "to_charge": "+1", "above_valence_edge_in_hse06_ev": 4.31, "below_conduction_edge_in_hse06_ev": 0.32}, {"from_charge": "+1", "to_charge": "+2", "above_valence_edge_in_hse06_ev": 0.04, "below_conduction_edge_in_hse06_ev": 4.58}, {"from_charge": "+1", "to_charge": "0", "above_valence_edge_in_hse06_ev": 2.85, "below_conduction_edge_in_hse06_ev": 1.78}, {"from_charge": "0", "to_charge": "+1", "above_valence_edge_in_hse06_ev": 0.13, "below_conduction_edge_in_hse06_ev": 4.49}], "u_by_charge_in_hse06_ev": {"+1": -1.12}, "states_in_hse06": [{"charge": "+2", "unpaired_electrons": 0, "carriers": "on or beside the defect", "lowest_of_the_charges_tried_at_fermi_levels": "below 1.75 eV", "formation_energy_in_r2scan_ev": 0.89, "correction_included_in_hse06_ev": 0.44, "bonds_of_the_added_Se": "O at 1.85, La at 3.04, La at 3.17, La at 3.54 Å", "new_bonds_between_anions": ["O65–Se105 at 1.85 Å"], "unpaired_electrons_tried_in_either_method": [0, 2], "starts": {"HSE06": 1, "r²SCAN": 17}, "largest_force_ev_per_angstrom": 0.029, "relaxed_positions_of_atoms_that_moved_over_0.15_angstrom": {"La1": [4.81, 6.29, 0.76], "La2": [2.96, 6.28, 3.95], "La3": [11.23, 0.44, 9.28], "La4": [10.94, 8.95, 4.07], "La5": [2.3, 3.55, 6.77], "La6": [8.56, 3.83, 11.01], "La7": [2.76, -0.18, 11.72], "La8": [8.55, 5.81, 2.21], "La9": [11.47, 1.39, 5.75], "La10": [11.81, 10.32, 11.29], "La11": [7.14, 8.86, -0.03], "La13": [5.7, 4.46, 7.69], "La14": [5.59, 11.54, 13.33], "La15": [9.09, 0.36, 11.86], "La16": [6.09, 2.91, 1.31], "La18": [8.35, 11.32, 5.56], "La19": [4.56, 0.48, 8.05], "La20": [3.22, 0.45, 4.72], "La21": [9.73, 9.48, 8.44], "La22": [5.22, 3.41, 4.54], "La23": [7.65, 6.84, 9.15], "La24": [2.52, 2.92, 2.11], "La25": [2.61, 9.29, 0.53], "La26": [2.24, 9.93, 4.38], "La27": [8.52, 12.13, 2.13], "La29": [0.72, 7.33, 6.97], "La30": [11.16, 6.68, 10.88], "La31": [8.27, 7.6, 5.8], "La32": [1.02, 3.11, 10.14], "La33": [6.47, 10.6, 9.34], "La34": [8.59, 2.73, 4.41], "La35": [11.35, 5.21, 4.59], "La36": [5.08, 8.12, 6.91], "La38": [1.18, 6.06, 0.65], "La39": [12.02, 12.01, 2.23], "La40": [7.93, 1.75, 7.94], "La41": [2.45, 10.29, 7.81], "La42": [5.66, 9.17, 3.13], "O43": [1.39, 4.93, 2.74], "O45": [7.7, 0.45, 4.73], "O46": [2.94, 7.26, 1.79], "O47": [4.52, 1.59, 3.03], "O48": [0.87, 7.35, 4.48], "O49": [9.74, 9.46, 6.07], "O50": [0.6, 5.07, 6.18], "O51": [6.9, 0.69, 1.06], "O53": [2.85, 7.89, 7.8], "O55": [10.15, 3.44, 5.97], "O56": [3.95, 10.89, 2.62], "O57": [1.17, 1.18, 1.34], "O58": [6.95, 3.14, 6.11], "O59": [11.52, 8.66, 9.63], "O60": [6.68, 7.29, 1.98], "O61": [7.37, 8.85, 7.8], "O62": [3.27, 11.68, 6.0], "O64": [1.79, 2.37, 4.64], "O65": [10.5, 6.84, 0.88], "O66": [4.13, 1.95, 6.32], "O67": [8.46, 3.11, 0.5], "O68": [10.05, 4.17, 2.92], "O69": [8.09, 4.43, 8.74], "O70": [13.09, 11.59, 9.9], "O71": [7.02, 9.39, 4.89], "O72": [3.88, 2.16, 0.26], "O73": [4.97, 11.17, 11.16], "O74": [0.92, 9.64, 6.29], "O76": [1.07, 9.68, 2.38], "O77": [10.03, 12.96, 6.61], "O78": [4.03, 8.34, 4.7], "O80": [4.73, 10.21, 8.1], "O81": [4.3, 4.59, 2.53], "O82": [9.64, 6.82, 4.02], "O83": [8.08, 9.13, 10.35], "O84": [1.23, 12.16, 3.84], "O85": [9.86, 6.9, 7.95], "O86": [10.0, -0.14, 1.0], "O87": [6.79, 10.63, 1.56], "O88": [8.58, 6.28, 11.3], "O89": [10.16, 11.36, 9.74], "O90": [4.85, 8.57, 0.04], "O91": [0.8, 3.84, 0.01], "O93": [6.61, 6.36, 6.56], "O94": [1.4, 11.12, -0.29], "O95": [9.97, 10.93, 3.42], "O96": [9.09, 1.67, 9.9], "O98": [3.17, 1.18, 9.82], "O100": [10.76, 4.37, 10.5], "O101": [6.87, -0.4, 8.14], "O102": [5.37, 6.53, 8.97], "O103": [3.96, 4.92, 5.73], "O104": [12.13, 2.51, 8.34], "Se105": [10.05, 8.61, 1.17]}}, {"charge": "+1", "unpaired_electrons": 1, "carriers": "on or beside the defect", "formation_energy_in_r2scan_ev": 2.32, "correction_included_in_hse06_ev": 0.15, "bonds_of_the_added_Se": "La at 3.06, La at 3.07, La at 3.09, La at 3.23, La at 3.48 Å", "atoms_with_most_spin": [{"atom": "Se105", "spin": 0.51}, {"atom": "O65", "spin": 0.39, "from_the_added_atom_angstrom": 2.6, "bonds": "La at 2.41, La at 2.41, La at 2.42 Å"}], "unpaired_electrons_tried_in_either_method": [1], "starts": {"HSE06": 2, "r²SCAN": 22}, "largest_force_ev_per_angstrom": 0.03, "relaxed_positions_of_atoms_that_moved_over_0.15_angstrom": {"La1": [4.81, 6.29, 0.79], "La2": [2.92, 6.3, 3.97], "La3": [11.25, 0.46, 9.28], "La4": [10.9, 8.95, 3.96], "La5": [2.31, 3.58, 6.77], "La6": [8.55, 3.84, 10.99], "La7": [2.76, -0.16, 11.72], "La8": [8.64, 5.84, 2.12], "La9": [11.49, 1.4, 5.75], "La10": [11.79, 10.33, 11.29], "La11": [7.12, 8.86, -0.06], "La13": [5.7, 4.44, 7.69], "La14": [5.58, 11.57, 13.31], "La15": [9.09, 0.38, 11.86], "La16": [6.11, 2.91, 1.32], "La17": [10.9, 2.57, 1.39], "La18": [8.42, 11.35, 5.51], "La19": [4.58, 0.51, 8.05], "La20": [3.25, 0.45, 4.72], "La21": [9.73, 9.49, 8.42], "La22": [5.23, 3.45, 4.53], "La23": [7.66, 6.85, 9.1], "La24": [2.53, 2.93, 2.12], "La25": [2.6, 9.28, 0.53], "La26": [2.2, 9.94, 4.4], "La27": [8.56, 12.01, 2.07], "La29": [0.69, 7.35, 7.0], "La30": [11.12, 6.66, 10.98], "La31": [8.26, 7.63, 5.75], "La32": [1.02, 3.14, 10.13], "La33": [6.47, 10.61, 9.31], "La34": [8.6, 2.7, 4.38], "La35": [11.31, 5.22, 4.6], "La36": [5.05, 8.08, 6.92], "La38": [1.16, 6.04, 0.66], "La39": [12.04, 12.02, 2.23], "La40": [7.94, 1.76, 7.94], "La41": [2.47, 10.31, 7.84], "La42": [5.64, 9.19, 3.11], "O43": [1.36, 4.93, 2.76], "O44": [10.49, 1.34, 3.61], "O45": [7.71, 0.41, 4.62], "O46": [2.93, 7.27, 1.82], "O47": [4.53, 1.62, 3.04], "O48": [0.85, 7.42, 4.49], "O49": [9.76, 9.43, 6.06], "O50": [0.62, 5.11, 6.17], "O51": [6.93, 0.69, 1.07], "O53": [2.83, 7.9, 7.82], "O55": [10.16, 3.44, 5.96], "O56": [3.95, 10.93, 2.64], "O57": [1.2, 1.17, 1.36], "O58": [6.97, 3.11, 6.1], "O59": [11.48, 8.65, 9.65], "O60": [6.71, 7.32, 1.93], "O61": [7.37, 8.85, 7.75], "O62": [3.27, 11.71, 6.02], "O64": [1.81, 2.38, 4.64], "O65": [10.56, 6.52, 0.82], "O66": [4.15, 1.98, 6.33], "O67": [8.47, 3.13, 0.49], "O68": [10.05, 4.15, 2.94], "O69": [8.1, 4.43, 8.72], "O70": [13.09, 11.62, 9.9], "O71": [7.08, 9.43, 4.78], "O72": [3.9, 2.15, 0.28], "O73": [4.98, 11.19, 11.13], "O74": [0.93, 9.67, 6.34], "O75": [3.58, 4.96, 11.7], "O76": [1.06, 9.7, 2.38], "O77": [10.04, 12.99, 6.61], "O78": [4.02, 8.35, 4.71], "O80": [4.75, 10.17, 8.08], "O81": [4.28, 4.62, 2.56], "O82": [9.64, 6.84, 3.98], "O83": [8.05, 9.13, 10.3], "O84": [1.26, 12.17, 3.84], "O85": [9.85, 6.9, 7.89], "O86": [10.03, -0.04, 0.99], "O87": [6.73, 10.63, 1.52], "O88": [8.57, 6.28, 11.25], "O89": [10.15, 11.38, 9.73], "O90": [4.82, 8.56, 0.04], "O91": [0.9, 3.78, 0.02], "O93": [6.63, 6.35, 6.56], "O94": [1.4, 11.13, -0.3], "O95": [10.0, 11.04, 3.6], "O96": [9.1, 1.68, 9.9], "O98": [3.2, 1.18, 9.83], "O100": [10.74, 4.36, 10.46], "O101": [6.87, -0.37, 8.13], "O102": [5.36, 6.52, 8.95], "O103": [3.96, 4.96, 5.75], "O104": [12.16, 2.52, 8.34], "Se105": [9.98, 9.0, 1.04]}}, {"charge": "0", "unpaired_electrons": 0, "lowest_of_the_charges_tried_at_fermi_levels": "above 1.75 eV and below 4.13 eV", "formation_energy_in_r2scan_ev": 2.76, "bonds_of_the_added_Se": "La at 2.99, La at 3.06, La at 3.06, La at 3.13, La at 3.19, La at 3.66 Å", "other_minima": [{"uncorrected_energy_over_this_in_hse06_ev": 0.22, "unpaired_electrons": 0}], "unpaired_electrons_tried_in_either_method": [0], "starts": {"HSE06": 2, "r²SCAN": 14}, "largest_force_ev_per_angstrom": 0.011, "relaxed_positions_of_atoms_that_moved_over_0.15_angstrom": {"La1": [4.84, 6.3, 0.81], "La2": [2.9, 6.3, 3.99], "La3": [11.24, 0.5, 9.29], "La4": [10.87, 8.97, 3.89], "La5": [2.3, 3.55, 6.77], "La6": [8.53, 3.87, 10.98], "La7": [2.77, -0.16, 11.73], "La8": [8.76, 5.79, 1.99], "La9": [11.46, 1.37, 5.72], "La10": [11.74, 10.37, 11.28], "La11": [7.15, 8.88, -0.03], "La12": [10.47, 4.57, 8.01], "La13": [5.7, 4.47, 7.7], "La14": [5.58, 11.57, 13.33], "La15": [9.09, 0.43, 11.87], "La16": [6.12, 2.91, 1.32], "La17": [10.95, 2.61, 1.38], "La18": [8.41, 11.34, 5.49], "La19": [4.6, 0.51, 8.04], "La20": [3.23, 0.43, 4.73], "La21": [9.74, 9.52, 8.38], "La22": [5.23, 3.44, 4.54], "La23": [7.66, 6.89, 9.09], "La24": [2.55, 2.9, 2.12], "La25": [2.57, 9.25, 0.54], "La26": [2.16, 9.91, 4.43], "La27": [8.6, 11.99, 2.04], "La29": [0.69, 7.37, 7.04], "La30": [11.13, 6.66, 11.12], "La31": [8.27, 7.61, 5.7], "La32": [0.93, 3.24, 10.14], "La33": [6.49, 10.63, 9.32], "La34": [8.59, 2.68, 4.37], "La35": [11.3, 5.23, 4.61], "La36": [5.07, 8.12, 6.92], "La38": [1.19, 5.93, 0.64], "La39": [12.04, 12.01, 2.21], "La40": [7.94, 1.77, 7.93], "La41": [2.47, 10.34, 7.87], "La42": [5.61, 9.18, 3.08], "O43": [1.35, 4.89, 2.78], "O44": [10.5, 1.33, 3.59], "O45": [7.7, 0.4, 4.61], "O46": [2.94, 7.25, 1.86], "O47": [4.53, 1.61, 3.06], "O48": [0.86, 7.48, 4.5], "O49": [9.75, 9.42, 6.02], "O50": [0.65, 5.13, 6.16], "O51": [6.94, 0.69, 1.07], "O53": [2.84, 7.93, 7.83], "O55": [10.16, 3.43, 5.95], "O56": [3.93, 10.92, 2.66], "O57": [1.23, 1.13, 1.39], "O58": [6.96, 3.13, 6.11], "O59": [11.44, 8.67, 9.66], "O60": [6.76, 7.3, 1.9], "O61": [7.38, 8.88, 7.73], "O62": [3.26, 11.69, 6.03], "O64": [1.79, 2.35, 4.67], "O65": [10.68, 5.92, 0.59], "O66": [4.14, 1.97, 6.32], "O67": [8.46, 3.18, 0.5], "O68": [10.05, 4.11, 2.98], "O69": [8.06, 4.47, 8.72], "O70": [13.06, 11.68, 9.89], "O71": [7.05, 9.42, 4.78], "O72": [3.95, 2.11, 0.29], "O73": [4.99, 11.18, 11.13], "O74": [0.9, 9.69, 6.41], "O75": [3.63, 5.0, 11.69], "O76": [1.06, 9.68, 2.37], "O77": [10.03, 13.0, 6.62], "O78": [4.01, 8.35, 4.71], "O80": [4.76, 10.21, 8.08], "O81": [4.28, 4.61, 2.56], "O82": [9.68, 6.84, 3.89], "O83": [8.01, 9.12, 10.3], "O84": [1.25, 12.14, 3.83], "O85": [9.81, 6.92, 7.78], "O86": [10.06, 0.11, 0.97], "O87": [6.71, 10.66, 1.56], "O88": [8.58, 6.31, 11.28], "O89": [10.12, 11.41, 9.72], "O90": [4.82, 8.6, 0.14], "O91": [1.15, 3.63, -0.01], "O93": [6.63, 6.38, 6.56], "O94": [1.41, 11.11, -0.33], "O95": [10.01, 11.09, 3.68], "O96": [9.07, 1.72, 9.89], "O97": [11.48, 1.55, 11.39], "O100": [10.67, 4.4, 10.3], "O101": [6.88, -0.35, 8.14], "O102": [5.37, 6.56, 8.95], "O103": [3.96, 4.95, 5.75], "O104": [12.18, 2.54, 8.39], "Se105": [9.93, 9.28, 1.0]}}, {"charge": "−1", "unpaired_electrons": 1, "carriers": "some trapped elsewhere in the film", "lowest_of_the_charges_tried_at_fermi_levels": "above 4.13 eV", "formation_energy_in_r2scan_ev": 6.13, "correction_included_in_hse06_ev": -0.05, "bonds_of_the_added_Se": "La at 3.00, La at 3.06, La at 3.08, La at 3.13, La at 3.20, La at 3.62 Å", "atoms_with_most_spin": [{"atom": "La33", "spin": 0.27, "from_the_added_atom_angstrom": 6.0, "bonds": "O at 2.19, O at 2.35, O at 2.42, O at 2.66, O at 2.75, La at 4.00 Å"}, {"atom": "La15", "spin": 0.25, "from_the_added_atom_angstrom": 5.1, "bonds": "O at 2.39, O at 2.39, O at 2.39, O at 2.41, O at 2.42, O at 2.87, La at 4.00 Å"}], "other_minima": [{"uncorrected_energy_over_this_in_hse06_ev": 0.09, "unpaired_electrons": 1}], "unpaired_electrons_tried_in_either_method": [1], "starts": {"HSE06": 4, "r²SCAN": 21}, "largest_force_ev_per_angstrom": 0.026, "relaxed_positions_of_atoms_that_moved_over_0.15_angstrom": {"La1": [4.84, 6.28, 0.77], "La2": [2.94, 6.31, 3.98], "La4": [10.91, 8.96, 3.92], "La5": [2.29, 3.53, 6.77], "La6": [8.55, 3.86, 10.98], "La7": [2.78, -0.21, 11.75], "La8": [8.78, 5.79, 2.0], "La10": [11.71, 10.38, 11.28], "La11": [7.16, 8.87, -0.01], "La12": [10.47, 4.55, 8.02], "La13": [5.7, 4.48, 7.67], "La14": [5.64, 11.6, 13.39], "La15": [8.98, 0.4, 11.85], "La16": [6.11, 2.92, 1.31], "La17": [10.92, 2.56, 1.35], "La18": [8.41, 11.32, 5.52], "La19": [4.66, 0.44, 8.0], "La20": [3.2, 0.45, 4.72], "La21": [9.69, 9.55, 8.41], "La22": [5.23, 3.43, 4.52], "La23": [7.67, 6.89, 9.12], "La24": [2.53, 2.91, 2.08], "La25": [2.64, 9.29, 0.5], "La26": [2.19, 9.91, 4.41], "La27": [8.63, 11.99, 2.08], "La29": [0.7, 7.38, 7.06], "La30": [11.14, 6.67, 11.12], "La33": [6.42, 10.64, 9.49], "La34": [8.57, 2.67, 4.35], "La35": [11.33, 5.19, 4.62], "La36": [5.11, 8.19, 6.94], "La38": [1.2, 5.96, 0.66], "La39": [12.04, 11.97, 2.2], "La40": [7.94, 1.75, 7.94], "La41": [2.47, 10.37, 7.86], "La42": [5.64, 9.15, 3.12], "O44": [10.45, 1.29, 3.56], "O45": [7.74, 0.4, 4.66], "O46": [3.0, 7.29, 1.85], "O47": [4.5, 1.62, 3.07], "O48": [0.89, 7.46, 4.51], "O49": [9.77, 9.39, 6.05], "O50": [0.62, 5.12, 6.2], "O51": [7.02, 0.75, 1.32], "O53": [2.86, 7.96, 7.86], "O54": [5.89, 2.38, 8.9], "O55": [10.15, 3.4, 5.95], "O56": [3.96, 10.91, 2.65], "O57": [1.22, 1.1, 1.4], "O58": [6.97, 3.14, 6.09], "O59": [11.4, 8.67, 9.65], "O60": [6.76, 7.3, 1.91], "O61": [7.39, 8.86, 7.76], "O62": [3.26, 11.68, 5.99], "O64": [1.72, 2.34, 4.68], "O65": [10.69, 5.95, 0.6], "O66": [4.12, 1.96, 6.28], "O67": [8.46, 3.19, 0.47], "O68": [10.06, 4.1, 2.98], "O69": [8.05, 4.49, 8.71], "O70": [13.06, 11.68, 9.91], "O71": [7.05, 9.38, 4.82], "O72": [3.93, 2.09, 0.31], "O73": [4.86, 10.98, 11.31], "O74": [0.93, 9.68, 6.39], "O75": [3.6, 4.93, 11.68], "O76": [1.09, 9.66, 2.36], "O77": [10.06, 12.98, 6.64], "O78": [4.03, 8.36, 4.74], "O80": [4.76, 10.34, 8.09], "O81": [4.28, 4.59, 2.54], "O82": [9.7, 6.82, 3.91], "O83": [8.02, 9.13, 10.33], "O84": [1.24, 12.12, 3.82], "O85": [9.8, 6.89, 7.79], "O86": [10.03, 0.07, 0.94], "O87": [6.73, 10.64, 1.58], "O88": [8.6, 6.31, 11.29], "O89": [10.12, 11.43, 9.73], "O90": [4.84, 8.51, 0.0], "O91": [1.1, 3.64, 0.07], "O93": [6.58, 6.4, 6.51], "O94": [1.36, 11.09, -0.33], "O95": [10.07, 11.08, 3.72], "O96": [9.15, 1.76, 9.87], "O97": [11.56, 1.59, 11.39], "O98": [3.37, 1.01, 9.83], "O100": [10.69, 4.43, 10.31], "O101": [6.9, -0.36, 8.0], "O102": [5.38, 6.57, 8.94], "O103": [3.94, 4.93, 5.73], "Se105": [9.95, 9.26, 1.03]}}]}